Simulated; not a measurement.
{"formula": "SnWF5", "space_group": "C2/c", "property": "electronic permittivity and Born charges", "method": {"name": "HSE06 perturbation theory, with the ions held, on the structure from r²SCAN+U (U = 3 eV on W), in its magnetic order", "program": "dft", "known_error": "In our tests of HSE06 on 15 magnetic insulators, beside four in which it gave no value or didn't finish, the electronic permittivity was typically 6% from the measured one, and no crystal's mean error was much over 10%, except in two compounds of Eu, whose values were 20 and 51% too high, but no tested crystal had a moment on a 4d or 5d metal."}, "notes": ["The indices and the reflectance, at normal incidence, hold well below the gap and above the vibrations, and the polarisability is by Clausius and Mossotti's relation. A single permittivity is a mean over directions, and the single index and the reflectance follow from the mean electronic permittivity. The principal indices are listed lowest first, and the birefringence is their spread.", "Tensors have x along a and y in the plane of a and b, and a Born tensor is that of the atom at its site's listed position, with a row for each direction of the field. An element's sites are numbered in the structure's order.", "The values leave out spin–orbit coupling.", "The remaining notes are on the crystal's structure and ground state.", "The gap in r²SCAN+U may be too narrow, but a U on Mo or W can also open a gap in a crystal that is really a metal.", "The magnetic orders were compared without spin–orbit coupling, which is strong on W, and can change which is lowest.", "r²SCAN+U can choose the wrong magnetic order, or give one to a crystal that really has none."], "caution": "Some of these results are doubtful; see the notes after them.", "structure": {"cell": {"a": 7.328, "b": 7.506, "c": 7.778, "beta": 97.89}, "sites": [["Sn", "4e", 0, 0.4608, 0.25], ["W", "4a", 0, 0, 0], ["F", "4e", 0, 0.8979, 0.25], ["F", "8f", 0.1036, 0.2346, 0.1218], ["F", "8f", 0.2745, 0.0698, 0.5091]], "relaxed_in": "r²SCAN+U (U = 3 eV on W)", "starting_structure": "a calculated one from the Alexandria database"}, "values": {"electronic_permittivity": 2.98, "refractive_index": 1.73, "principal_refractive_indices": [1.685, 1.718, 1.772], "birefringence": 0.087, "reflectance_below_the_gap": 0.071, "electronic_polarisability_Å3_per_formula_unit": 10.0, "electronic_permittivity_tensor": [[2.96, 0, 0.04], [0, 2.84, 0], [0.04, 0, 3.13]], "born_charges_e": [{"site": "Sn", "mean": 3.13, "tensor": [[2.74, 0, 0.52], [0, 3.09, 0], [0.21, 0, 3.57]]}, {"site": "W", "mean": 3.43, "tensor": [[3.67, -0.26, -0.05], [0.31, 3.08, 0.24], [0.41, 0.01, 3.55]]}, {"site": "F1", "mean": -1.21, "tensor": [[-0.54, 0, 0.26], [0, -0.77, 0], [0.26, 0, -2.33]]}, {"site": "F2", "mean": -1.29, "tensor": [[-0.67, 0.29, 0.13], [0.05, -2.16, -0.8], [0.05, -0.9, -1.03]]}, {"site": "F3", "mean": -1.39, "tensor": [[-2.26, -0.11, -0.49], [-0.13, -0.55, -0.08], [-0.49, 0.04, -1.36]]}]}, "ground_state": {"method": "r²SCAN+U", "program": "dft", "energy_above_hull_meV_per_atom": 25, "magnetic_order": "antiferromagnetic"}, "notes_on_the_results": {"notes": ["The structure's stability wasn't tested in HSE06. In r²SCAN+U a vibration at Γ is imaginary, at 76i cm⁻¹.", "The remaining notes are on the crystal's structure and ground state.", "The crystal's relaxation moved far from the starting structure.", "The lowest calculated mixture of competing phases rests on the fitted energy of W, with which that metal's compounds are usually off by 0.1 eV for each of its atoms, and seldom by over 0.3. Alloys and other metal-rich compounds of W are left out in r²SCAN+U, and one of them might lower the mixture."]}, "run_times": {"this_property": ["HSE06 single point (28 atoms, 8 k-points, spin-polarised): 27 s on 16 vCPUs (AMD EPYC).", "HSE06 DFPT permittivity and Born charges with their ground state (28 atoms, 8 k-points, further k-points of its own for the field's response, spin-polarised): 5.1 min on 32 vCPUs (Intel Xeon).", "Together these used 2.8 vCPU-hours."]}}